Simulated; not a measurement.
{"formula": "Zr2Fe3Ir", "space_group": "R-3m", "property": "plasma frequency and Fermi velocity", "method": {"name": "r²SCAN", "program": "The DFT code and BoltzTraP2 26.3.1", "known_error": "In our tests on 28 metals, its plasma frequencies missed the measured ones by 13% in the median and were mostly too high, most of all in the magnets Fe and FeSn, at 1.7 and 2.6 times the measured."}, "notes": ["BoltzTraP2 interpolated the bands from 231 irreducible k-points. The sums over the Fermi surface are at 300 K, without spin–orbit coupling. The plasma frequency is Drude's, unscreened. All electrons are taken to have one mean free path λ, which isn't calculated. Correlations that make electrons heavier are left out.", "These are the figures of the magnetic order that is given, and can change much with that order.", "The remaining notes are on the crystal's structure and ground state.", "r²SCAN can give a metal moments that are too large, or that the real one lacks, and can choose the wrong order."], "values": {"plasma_frequency_eV": 3.55, "rms_fermi_velocity_1e5_m_per_s": 3.32, "resistivity_times_mean_free_path_1e-16_ohm_m2": 13.6, "lowest_plasma_frequency_eV": 3.54, "highest_plasma_frequency_eV": 3.56, "resistivity_times_mean_free_path_along_best_axis_1e-16_ohm_m2": 13.2, "resistivity_times_mean_free_path_along_worst_axis_1e-16_ohm_m2": 13.8, "spin_polarisation_of_current_percent": 10}, "structure": {"cell": {"a": 5.026, "c": 12.774}, "sites": [["Zr", "6c", 0, 0, 0.376], ["Fe", "9d", 0.5, 0, 0.5], ["Ir", "3a", 0, 0, 0]], "relaxed_in": "r²SCAN", "starting_structure": "a calculated one from the Alexandria database"}, "ground_state": {"method": "r²SCAN", "program": "dft", "energy_above_hull_meV_per_atom": 0, "magnetic_order": "ferromagnetic"}, "notes_on_the_results": {"notes": ["The plasma frequency is 3.54 eV in the ab plane and 3.56 along c, with a root mean square of 3.55.", "The resistivity times λ is 13.8 × 10⁻¹⁶ Ω m² in the ab plane and 13.2 along c, with a harmonic mean of 13.6.", "The mean plasma frequency is 2.64 eV for the majority spin and 2.37 eV for the minority spin, which add in squares. In these sums the two spins have 0.28 and 0.40 states per eV and atom, with root-mean-square velocities of 3.86 and 2.90 × 10⁵ m/s. With one relaxation time, the current's spin polarisation is 10%, in favour of the majority spin."]}, "run_times": {"this_property": ["r²SCAN single point with band energies, 3 runs (6 atoms, 1,024 k-points, spin-polarised): from 10 s (bands at 85 k-points) to 17 s (bands at 320 k-points) on 16 vCPUs (AMD EPYC), summing to 41 s.", "BoltzTraP2, band interpolation and Boltzmann transport, 2 runs (6 atoms, 11 bands): 6 s (85 irreducible k-points) and 6 s (231 irreducible k-points) on 4 vCPUs (Intel Xeon).", "Together these used 12 vCPU-minutes."]}}